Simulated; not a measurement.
{"formula": "ScRuAs", "space_group": "P-62m", "property": "Bader charges", "method": {"name": "r²SCAN, with Bader's analysis of the density", "program": "our DFT code", "known_error": "In our tests on over 100 crystals, our DFT code's and VASP's mean charges of an element differed by 0.01 e in the median, and by about 0.3 e at most, in perchlorates, where our DFT code's match a calculation with all the electrons."}, "notes": ["Sites are numbered by element in the order of the structure's list, and are given only where an element's atoms differ by 0.05 e or more.", "A Bader charge is not an oxidation state: in a salt it's usually smaller, and in an alloy it also counts how the atoms share the space.", "Our own script averages the atoms' charges, and gives any maximum of the density on a bond between two like atoms of a non-metal or metalloid to those atoms.", "Electrons between the atoms, as in an electride, count as an atom's unless the density has a maximum there."], "values": {"mean_charges_e": {"Sc": 1.6, "Ru": -0.59, "As": -1.01}, "charges_of_unlike_sites_e": {"As1": -0.47, "As2": -1.28}, "mean_basin_volumes_Å3": {"Sc": 10.4, "Ru": 18.7, "As": 19.4}}, "structure": {"cell": {"a": 6.694, "c": 3.745}, "sites": [["Sc", "3f", 0.4091, 0, 0], ["Ru", "3g", 0.7565, 0, 0.5], ["As", "1a", 0, 0, 0], ["As", "2d", "1/3", "2/3", 0.5]], "relaxed_in": "r²SCAN", "starting_structure": "a calculated one, made by putting other elements into a structure from the Materials Project or the Crystallography Open Database and relaxing it with the learned potential PET-OMat"}, "ground_state": {"method": "r²SCAN", "program": "our DFT code", "energy_above_hull_meV_per_atom": 0, "magnetic_order": "none"}, "run_times": {"this_property": ["Our DFT code, r²SCAN single point with Bader charges (9 atoms, 832 k-points): 30 s on 4 vCPUs (AMD EPYC)."]}}